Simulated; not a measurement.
{"formula": "Hf2Pd9Pt", "space_group": "P4/mmm", "property": "plasma frequency and Fermi velocity", "method": {"name": "r²SCAN", "program": "The DFT code and BoltzTraP2 26.3.1", "known_error": "In our tests on 28 metals, its plasma frequencies missed the measured ones by 13% in the median and were mostly too high, most of all in the magnets Fe and FeSn, at 1.7 and 2.6 times the measured."}, "notes": ["BoltzTraP2 interpolated the bands from 702 irreducible k-points. The sums over the Fermi surface are at 300 K, without spin–orbit coupling. The plasma frequency is Drude's, unscreened. All electrons are taken to have one mean free path λ, which isn't calculated. Correlations that make electrons heavier are left out."], "structure": {"cell": {"a": 3.964, "c": 11.889}, "sites": [["Hf", "2g", 0, 0, 0.3284], ["Pd", "1c", 0.5, 0.5, 0], ["Pd", "2e", 0, 0.5, 0.5], ["Pd", "2h", 0.5, 0.5, 0.3345], ["Pd", "4i", 0, 0.5, 0.1693], ["Pt", "1a", 0, 0, 0]], "relaxed_in": "r²SCAN", "starting_structure": "a calculated one from the Alexandria database"}, "values": {"plasma_frequency_eV": 3.42, "rms_fermi_velocity_1e5_m_per_s": 3.62, "resistivity_times_mean_free_path_1e-16_ohm_m2": 19.6, "lowest_plasma_frequency_eV": 2.08, "highest_plasma_frequency_eV": 3.93, "resistivity_times_mean_free_path_along_best_axis_1e-16_ohm_m2": 15.1, "resistivity_times_mean_free_path_along_worst_axis_1e-16_ohm_m2": 49.2}, "ground_state": {"method": "r²SCAN", "program": "dft", "energy_above_hull_meV_per_atom": 53, "magnetic_order": "none"}, "notes_on_the_results": {"notes": ["The plasma frequency is 3.93 eV in the ab plane and 2.08 along c, with a root mean square of 3.42. On their own k-mesh, these sums have 0.53 states per eV and atom at the Fermi level.", "The resistivity times λ is 15.1 × 10⁻¹⁶ Ω m² in the ab plane and 49.2 along c, with a harmonic mean of 19.6."]}, "run_times": {"this_property": ["r²SCAN single point with band energies (12 atoms, 256 k-points, bands at 56 k-points): 37 s on 4 vCPUs (Intel Xeon).", "r²SCAN single point with band energies, 6 runs (12 atoms, 256 k-points): from 14 s (bands at 126 k-points) to 76 s (bands at 320 k-points) on 16 vCPUs (Intel Xeon), summing to 4.6 min.", "BoltzTraP2, band interpolation and Boltzmann transport, 4 runs (12 atoms): from 5 s (9 bands, 56 irreducible k-points) to 9 s (10 bands, 702 irreducible k-points) on 4 vCPUs (AMD EPYC), summing to 25 s.", "Together these used 77 vCPU-minutes."]}}